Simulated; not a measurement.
{"formula": "Ga4As3P", "space_group": "P-43m", "property": "thermal expansion", "method": {"name": "the quasi-harmonic approximation to first order (Grüneisen's relation), by finite displacements in r²SCAN", "program": "The DFT code for the forces and stresses, with our own scripts for the phonons and their sums", "known_error": "In our test of r²SCAN on 31 insulators without moments, mostly simple and all bonded in three dimensions, the mean coefficient near 300 K was typically 9% from the measured one, and nine in ten were within 20%."}, "notes": ["The phonons are frozen waves at 5 special wavevectors, in supercells of up to 32 atoms, with the crystal pulled and pushed by up to 0.8%.", "The modes and the stiffness are kept as at 0 K, so above 300 K a real crystal's coefficient usually rises further than these do.", "The full quasi-harmonic approximation, which lets the crystal soften as it swells and here, as a simplification, takes each frequency as a straight line in the strain, tends to overshoot in insulators.", "The listed modes are at the volume of 0 K, and their Grüneisen parameters are for pressure from all sides. A single mode's is less sure than a group's, above all at a low frequency.", "Left out are defects, melting and other changes of phase, and any anharmonicity beyond the modes' shift with strain.", "A mean coefficient is over the directions, and at one temperature unless a range is named. The bulk moduli are Reuss's bound. Those at 0 and 300 K are the static lattice's at those temperatures' volumes, so they have only the softening that comes from swelling. The modes are grouped by frequency, and their Grüneisen parameters are weighted by heat capacity. Those, the thermal pressures and any compliances are at the volume of 0 K with zero-point motion, and the mean coefficient is the thermal pressure over three times the modulus there.", "Wavevectors q are in the reciprocal axes of the conventional cell.", "The remaining notes are on the crystal's structure and ground state.", "The gap in r²SCAN is typically 20 to 30% too narrow, by our tests."], "structure": {"cell": {"a": 5.611}, "sites": [["Ga", "4e", 0.2457, 0.2457, 0.2457], ["As", "3c", 0, 0.5, 0.5], ["P", "1a", 0, 0, 0]], "relaxed_in": "r²SCAN", "starting_structure": "an ordered model of a disordered alloy, made by putting other elements into a structure from the Materials Project or the Crystallography Open Database and relaxing it with the learned potential PET-OMat"}, "values": {"mean_linear_expansion_at_300_K_1e-6_per_K": 6.3, "mean_linear_expansion_by_temperature_1e-6_per_K": {"100 K": 2.6, "200 K": 5.4, "300 K": 6.3, "400 K": 6.6, "500 K": 6.8, "700 K": 7.0, "1000 K": 7.0, "1300 K": 7.1}, "mean_linear_expansion_from_300_to_1000_K_1e-6_per_K": 6.9, "fully_quasi_harmonic_expansion_at_300_K_1e-6_per_K": 6.4, "mean_gruneisen_parameter_at_300_K": 0.82, "mean_frequency_by_third_of_the_modes_cm-1": {"lowest": 89, "middle": 211, "highest": 294}, "gruneisen_parameter_by_third_of_the_modes": {"lowest": 0.0, "middle": 1.2, "highest": 1.4}, "part_of_mean_expansion_by_third_of_the_modes_1e-6_per_K": {"lowest": 0.0, "middle": 3.0, "highest": 3.2}, "thermal_pressure_at_300_K_MPa_per_K": 1.4, "zero_point_swelling_percent_of_volume": 0.4, "volume_at_300_K_Å3_per_atom": 22.24, "density_at_300_K_g_per_cm3": 4.99, "static_bulk_modulus_GPa": 76, "bulk_modulus_at_0_K_GPa": 75, "bulk_modulus_at_300_K_GPa": 74, "heat_capacity_at_constant_pressure_at_300_K_J_per_K_mol_atoms": 23.0, "specific_heat_at_300_K_J_per_g_K": 0.344, "calculated_wavevectors": [{"at": "q = (1/4, 0, 0)", "percent_of_zone": 12.5, "modes_as_cm-1_and_gruneisen_parameter": [[48, 0.4], [48, 0.4], [72, 1.2], [86, -0.6], [86, -0.6], [99, -0.2], [99, -0.2], [101, -0.3], [109, -0.1], [197, 1.17], [222, 1.1], [223, 1.35], [223, 1.35], [224, 1.03], [253, 1.67], [255, 1.55], [255, 1.55], [259, 1.28], [262, 1.38], [262, 1.38], [278, 1.16], [341, 1.42], [341, 1.42], [355, 1.26]]}, {"at": "q = (1/4, 1/4, 0)", "percent_of_zone": 25.0, "modes_as_cm-1_and_gruneisen_parameter": [[51, -0.1], [68, 0.5], [88, -0.7], [92, -0.2], [98, 0.1], [100, 0.2], [102, -0.1], [105, 0.6], [121, 0.2], [188, 1.18], [189, 1.12], [213, 1.09], [222, 1.39], [245, 1.39], [245, 1.27], [253, 1.62], [257, 1.5], [258, 1.41], [262, 1.44], [264, 1.36], [275, 1.22], [342, 1.4], [342, 1.43], [353, 1.29]]}, {"at": "q = (1/2, 1/4, 0)", "percent_of_zone": 25.0, "modes_as_cm-1_and_gruneisen_parameter": [[77, 0.0], [79, 0.0], [89, 0.2], [92, 0.1], [98, 0.1], [98, 0.0], [118, 0.2], [123, 0.3], [141, 1.1], [153, 1.1], [190, 1.1], [192, 1.12], [227, 1.41], [229, 1.34], [253, 1.47], [254, 1.54], [255, 1.41], [258, 1.4], [263, 1.45], [264, 1.48], [274, 1.17], [343, 1.43], [343, 1.41], [352, 1.3]]}, {"at": "q = (1/2, 1/4, 1/4)", "percent_of_zone": 25.0, "modes_as_cm-1_and_gruneisen_parameter": [[70, -0.5], [75, -0.4], [83, 0.1], [84, 0.1], [89, -0.2], [92, 0.0], [107, 0.2], [114, 0.3], [162, 1.0], [171, 1.07], [192, 0.91], [194, 0.96], [232, 1.49], [235, 1.42], [253, 1.4], [255, 1.55], [257, 1.4], [258, 1.42], [262, 1.41], [265, 1.45], [269, 1.21], [341, 1.42], [343, 1.41], [350, 1.32]]}, {"at": "q = (1/2, 1/2, 1/4)", "percent_of_zone": 12.5, "modes_as_cm-1_and_gruneisen_parameter": [[71, -0.6], [73, -0.6], [77, -0.5], [77, -0.5], [86, 0.0], [90, 0.1], [90, 0.1], [95, 0.1], [183, 0.83], [193, 0.99], [194, 0.89], [194, 0.89], [240, 1.46], [245, 1.46], [245, 1.46], [249, 1.36], [257, 1.47], [258, 1.39], [263, 1.42], [263, 1.42], [267, 1.35], [343, 1.4], [343, 1.4], [346, 1.38]]}]}, "ground_state": {"method": "r²SCAN", "program": "dft", "energy_above_hull_meV_per_atom": 5, "magnetic_order": "none"}, "notes_on_the_results": {"notes": ["As a check, a set that samples the zone more coarsely (2 special wavevectors, in supercells of up to 32 atoms) gives a mean coefficient of 6.2 × 10⁻⁶/K and a mean Grüneisen parameter of 0.82. Both sets were chosen by the learned potentials PET-OMAD and PET-MAD, which give 5.3 and 6.9 × 10⁻⁶/K for the mean coefficient, on structures that the potentials relaxed and DFT didn't.", "In the coarser set of wavevectors, the Grüneisen parameters of the groups of modes differ by up to 0.02, and their mean frequencies by up to 1%.", "Modes with a negative Grüneisen parameter cancel 6% of what the rest adds to the mean coefficient. In the coarser set that share is 5%.", "In DFT the crystal has no imaginary mode at the wavevectors that were calculated for these numbers, near the volume that zero-point motion gives it. It is stable throughout the zone in the learned potentials PET-OMAD, PET-MAD and PET-OMat, on structures that the potentials relaxed and DFT didn't.", "A separate calculation of its harmonic spectrum, by frozen waves, found no imaginary mode at its own wavevectors."]}, "run_times": {"this_property": ["The learned potential PET-OMAD, relaxation, and quasi-harmonic phonons in supercells (8-atom unit cell): 43 s on 4 vCPUs (Intel Xeon).", "The learned potential PET-MAD, relaxation, and quasi-harmonic phonons in supercells (8-atom unit cell): 61 s on 4 vCPUs (Intel Xeon).", "The learned potential PET-OMat, relaxation, and quasi-harmonic phonons in supercells (8-atom unit cell): 32 s on 4 vCPUs (AMD EPYC).", "r²SCAN single point, 8 runs (8 atoms, 128 k-points): 7 to 10 s each on 4 vCPUs (AMD EPYC), summing to 67 s.", "r²SCAN single point, 58 runs (32 atoms): from 21 s to 61 s (both of those: 32 k-points) on 16 vCPUs, summing to 32 min.", "Together these used 8.8 vCPU-hours."]}}